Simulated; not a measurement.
{"formula": "Er4NiGa12", "space_group": "Im-3m", "property": "Bader charges", "method": {"name": "r²SCAN, with Bader's analysis of the density", "program": "our DFT code", "known_error": "In our tests on ten compounds of lanthanides with 4f in the core, our DFT code's charge on the lanthanide was 0.03 to 0.08 e higher than VASP's, and no other element's differed by more."}, "notes": ["A Bader charge is not an oxidation state: in a salt it's usually smaller, and in an alloy it also counts how the atoms share the space.", "Our own script averages the atoms' charges, and gives any maximum of the density on a bond between two like atoms of a non-metal or metalloid to those atoms.", "Electrons between the atoms, as in an electride, count as an atom's unless the density has a maximum there.", "The remaining notes are on the crystal's structure and ground state.", "Er is calculated as trivalent, with its 4f electrons held in the core, so their moment and levels are left out. Its PAW file is pslibrary's, regenerated with an added f projector that was set by agreement with VASP."], "values": {"mean_charges_e": {"Er": 1.44, "Ni": -0.49, "Ga": -0.44}, "mean_basin_volumes_Å3": {"Er": 15.7, "Ni": 14.9, "Ga": 18.7}}, "structure": {"cell": {"a": 8.453}, "sites": [["Er", "8c", 0.25, 0.25, 0.25], ["Ni", "2a", 0, 0, 0], ["Ga", "12d", 0.25, 0, 0.5], ["Ga", "12e", 0.2877, 0, 0]], "relaxed_in": "r²SCAN", "starting_structure": "a calculated one from the Materials Project"}, "ground_state": {"method": "r²SCAN", "program": "our DFT code", "energy_above_hull_meV_per_atom": 3, "magnetic_order_without_4f_moments": "none"}, "run_times": {"this_property": ["Our DFT code, r²SCAN single point with Bader charges (17 atoms, 7×7×7 k-mesh): 47 s on 4 vCPUs (AMD EPYC)."]}}